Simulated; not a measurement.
{"formula": "Mn2Si4O11", "space_group": "P-1", "property": "band gap", "method": {"name": "HSE06, without phonons or spin–orbit coupling", "program": "dft", "known_error": "In our tests on 44 magnetic insulators of 3d metals, HSE06 missed the measured gap, mostly an edge of absorption, by 0.7 eV on average, and was usually too wide."}, "notes": ["The least direct gap is taken within one spin.", "Excitations within a partly filled d shell can absorb light far below this gap.", "Coordinates of k are in the reciprocal axes of the conventional cell.", "The remaining notes are on the crystal's structure and ground state.", "r²SCAN+U can choose the wrong magnetic order, or give one to a crystal that really has none."], "structure": {"cell": {"a": 7.099, "b": 7.491, "c": 8.339, "alpha": 97.35, "beta": 104.09, "gamma": 110.37}, "sites": [["Mn", "2i", 0.1339, 0.3731, 0.1092], ["Mn", "2i", 0.3542, 0.6256, 0.8913], ["Si", "2i", 0.0584, 0.7991, 0.2879], ["Si", "2i", 0.2189, 0.0176, 0.8897], ["Si", "2i", 0.2283, 0.3778, 0.521], ["Si", "2i", 0.4867, 0.7956, 0.294], ["O", "2i", 0.0018, 0.9697, 0.2116], ["O", "2i", 0.0095, 0.233, 0.5455], ["O", "2i", 0.0795, 0.4016, 0.8695], ["O", "2i", 0.1556, 0.8047, 0.9365], ["O", "2i", 0.1915, 0.4252, 0.3378], ["O", "2i", 0.3067, 0.8561, 0.3363], ["O", "2i", 0.3224, 0.5776, 0.6671], ["O", "2i", 0.3459, 0.2105, 0.0479], ["O", "2i", 0.3675, 0.0256, 0.7687], ["O", "2i", 0.3815, 0.257, 0.5479], ["O", "2i", 0.3849, 0.6057, 0.1281]], "relaxed_in": "r²SCAN+U (U = 1.7 eV on Mn)", "starting_structure": "a calculated one from the Materials Project"}, "values": {"band_gap_eV": 3.82, "gap_type": "between opposite spins", "valence_top_at": "zone-boundary point k = (0, 0.5, 0)", "conduction_bottom_at": "zone-boundary point k = (0, 0, 0.5)", "least_direct_gap_eV": 3.91, "least_direct_gap_at": "zone-boundary point k = (0, 0.5, −0.5)", "sizes_of_the_largest_moments_within_atomic_spheres_μB": {"Mn": 3.21}}, "ground_state": {"method": "r²SCAN+U", "program": "dft", "energy_above_hull_meV_per_atom": 80, "band_gap_eV": 2.26, "magnetic_order": "ferrimagnetic"}, "notes_on_the_results": {"notes": ["The valence top is in the spin of the negative moments, and the conduction bottom in the other.", "The remaining notes are on the crystal's structure and ground state.", "Its opposed Mn moments are equal, as in an antiferromagnet, and it counts as ferrimagnetic only because no symmetry relates their sites."]}, "run_times": {"this_property": ["HSE06 single point with band energies (34 atoms, 3×3×3 k-mesh, bands at 8 k-points, spin-polarised): 87 s on 16 vCPUs (AMD EPYC)."]}}